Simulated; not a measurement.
{"formula": "KSrVF6", "space_group": "P-31c", "property": "relaxed structure and formation energy", "method": {"name": "r²SCAN+U (U = 1 eV on V)", "program": "dft", "known_error": "On oxides and halides with a U in our tests, it missed measured formation enthalpies by 0.03 eV per atom and volumes by 1% on average. Its competing phases and elements may have used any of our builds. Put on one zero, their energies agreed within 0.13 meV per atom in nine of ten, but about one magnetic run in fifty ended in another state."}, "notes": ["A learned potential took the relaxation's first steps, and DFT finished it. No distortion of lower symmetry was looked for, except any that an order of spins or orbitals brings, so the crystal may be unstable against one.", "The hull is built from a list of measured and predicted phases of these elements, in the same method. Most of those were relaxed by a learned potential and then loosely by DFT, which in a few left the potential's cell as it was.", "The energies of the metals with a U, and of O₂, F₂ and Cl₂, each have a shift that is fitted to measured formation enthalpies.", "In our tests on fluorides of Cr and Co, the method favoured the metal's higher valence by about 0.2 eV per metal atom, which bears on the energy above the hull.", "The formation energy is relative to bcc K, fcc Sr (ferromagnetic in r²SCAN, unlike the real metal; the moments lower that metal by about 8 meV per Sr atom), V's fitted energy and F₂'s fitted energy.", "Our list of phases has no other structure of this formula, so none was compared.", "In our tests on five chlorides and bromides, the gap in r²SCAN with a U was up to 1.5 eV too narrow. We have tested no fluoride, whose gap may be several eV too narrow.", "r²SCAN+U can choose the wrong magnetic order, or give one to a crystal that really has none."], "caution": "Some of these results are doubtful; see the notes after them.", "structure": {"cell": {"a": 5.999, "c": 9.949}, "sites": [["K", "2b", 0, 0, 0], ["Sr", "2c", "1/3", "2/3", 0.25], ["V", "2d", "2/3", "1/3", 0.25], ["F", "12i", 0.058, 0.3984, 0.6423]], "relaxed_in": "r²SCAN+U (U = 1 eV on V)", "before_relaxation": {"source": "a calculated one from the Alexandria database", "space_group": "P-31c", "cell": {"a": 6.076, "c": 10.141}, "sites": [["K", "2b", 0, 0, 0], ["Sr", "2c", "1/3", "2/3", 0.25], ["V", "2d", "2/3", "1/3", 0.25], ["F", "12i", 0.0554, 0.3974, 0.6426]]}}, "values": {"formation_energy_eV_per_atom": -3.496, "energy_above_hull_meV_per_atom": 70, "band_gap_eV": 1.93, "gap_is_direct": true, "least_direct_gap_eV": 1.93, "density_g_per_cm3": 3.12, "volume_Å3_per_atom": 17.22, "magnetic_order": "ferromagnetic", "kind_of_order_is_decided_in_this_method": false, "net_moment_μB_per_formula_unit": 2.0, "dimensions_of_bonding": 3, "is_polar": false, "nearest_neighbours_Å": {"V–F": 1.95, "Sr–F": 2.43, "K–F": 2.65}, "neighbours": {"K": "6 F at 2.65 Å [KF₆ octahedron, angles 86 to 94°]", "Sr": "6 F at 2.43 Å", "V": "6 F at 1.95 Å [VF₆ octahedron, angles 86 to 93°]", "F": "1 V at 1.95 Å, 1 Sr at 2.43 Å and 1 K at 2.65 Å"}, "shortest_distances_of_other_pairs_Å": {"Sr–V": 3.46}, "lowest_mixture_of_other_formulas": [{"formula": "K5V3F14", "space_group": "P4/mnc", "share_of_atoms": 0.489, "formation_energy_eV_per_atom": -3.207, "structure_is_from": "the Materials Project"}, {"formula": "Sr2VF7", "space_group": "P2_1/c", "share_of_atoms": 0.444, "formation_energy_eV_per_atom": -3.856, "structure_is_by_analogy": true}, {"formula": "SrF2", "space_group": "Fm-3m", "share_of_atoms": 0.067, "formation_energy_eV_per_atom": -4.254, "structure_is_from": "the Materials Project"}], "energy_above_that_mixture_meV_per_atom": 70}, "notes_on_the_results": {"notes": ["The lowest orders that were compared lie within 1 meV per magnetic atom of each other, so in this method the crystal would order only below about 10 K, if at all, unless other pairs of spins couple more strongly.", "Through its 6 F, Sr shares edges with 3 V. Through its 6 F, V shares edges with 3 Sr. That count leaves out K.", "The magnetic order is undecided, since the lowest states are too close to rank with confidence.", "Occupations of the d shells' natural orbitals, out of 1 for each spin, with U = 1 eV on V: V, majority 0.99 × 2, 0.20 × 2, 0.11 and minority 0.18 × 2, 0.09, 0.07 × 2.", "The electrons with a U may settle in several states, and this is the lowest that a search found in this cell.", "The band gap is direct, at Γ. Both edges of the gap belong to the majority spin."]}, "run_times": {"relaxation_and_ground_state": ["The learned potential PET-OMat, first guess at the structure, which DFT may not use (18 atoms): 9 s on 4 vCPUs (Intel Xeon).", "r²SCAN+U single point, 8 runs (18 atoms): from 10 s (48 k-points, light settings) to 22 s (48 k-points, spin-polarised, light settings) on 4 vCPUs (Intel Xeon), summing to 2.3 min.", "r²SCAN+U single point, 6 runs (spin-polarised): from 11 s (36 atoms, 24 k-points, light settings) to 22 s (36 atoms, 32 k-points, light settings) on 16 vCPUs (Intel Xeon), summing to 1.7 min.", "r²SCAN+U search for the lowest filling of the orbitals, 2 runs (18 atoms, 12 k-points, spin-polarised, light settings): 13 to 66 s each on 4 vCPUs (Intel Xeon).", "r²SCAN+U relaxation (18 atoms, 48 k-points, spin-polarised, 6 steps): 11 s on 16 vCPUs (Intel Xeon).", "r²SCAN+U single point with band energies, 2 runs (18 atoms, 196 k-points, spin-polarised): 15 s (bands at 3 k-points) and 28 s (bands at 50 k-points) on 16 vCPUs (Intel Xeon).", "Together these used 57 vCPU-minutes."]}}